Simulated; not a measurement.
{"formula": "TlCl", "space_group": "Pm-3m", "property": "the elastic constants, and the bulk, shear and Young's moduli", "method": {"name": "small strains, starting from the crystal as relaxed in RPBE", "program": "our DFT code", "run_in": "RPBE", "as_run": ["Our DFT code strained the relaxed crystal, in RPBE."], "in_general": "The cell is strained slightly along each independent direction, its atoms are relaxed, and the elastic constants are read from the stresses, in the ground state's own method and magnetic order. The moduli are Hill's means for a dense polycrystal at 0 K. They say how a perfect crystal gives at first, and nothing of when it yields or breaks. Our DFT code, VASP or ABINIT gives the forces and stresses, and our own scripts fit the constants to them. Outside our DFT code they also relax the atoms, and they correct VASP's stress for its cutoff."}, "notes": ["Our DFT code strained the relaxed crystal, in RPBE."], "caution": "Some of these results are doubtful; see the notes after them.", "values": {"bulk_modulus_in_GPa": 15, "shear_modulus_in_GPa": 4, "Young's_modulus_in_GPa": 10}, "structure": {"cell": {"a": 4.045}, "sites": [["Tl", "1a", 0, 0, 0], ["Cl", "1b", 0.5, 0.5, 0.5]], "relaxed_in": "RPBE", "starting_structure": "a measured one from the Crystallography Open Database"}, "notes_on_the_results": {"notes": ["Elastic constants in GPa (atoms relaxed under strains of about 1%): C₁₁ = 32.2, C₁₂ = 5.8, C₄₄ = 1.0.", "A polycrystal, by Hill's mean: bulk modulus 14.6 GPa, shear modulus 3.7 GPa, Young's modulus 10.4 GPa, Poisson's ratio 0.38. The crystal is so anisotropic that the mean is only a rough guide, since Reuss's and Voigt's bounds put the shear modulus between 1.6 and 5.9 GPa."]}, "run_times": {"this_calculation": ["Our DFT code, RPBE relaxation in a fixed cell for the elastic constants, 2 runs (2 atoms, 256 k-points, 1 step): 9 s each on 4 vCPUs (Intel Xeon)."]}}